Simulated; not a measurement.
{"subject": "Diffusion of one Ru adatom on W(110) with Ti in a quarter of its top layer", "series": ["Adatoms on W(110) with Ti in a quarter of its top layer, in which the adatom changes", "Ru adatoms on W(110), with a solute in a quarter of its top layer, in which the solute changes"], "substrate": "The cell has Ti₄W₆₀ and one adatom, in 10.95 × 10.95 Å at 109°, and is 22.2 Å high. It was cut from the bcc crystal (a = 3.162 Å in r²SCAN+rVV10), with close-packed rows along x, and its lowest 32 atoms are held. The added element's arrangement is a chosen model, p(2×2), and wasn't compared with others, such as mixed, clustered or misfitted ones. The clean slab was relaxed in each semilocal method, also from one random shake, which found nothing lower by over 0.02 eV. No other reconstruction was tried, whatever the real face does.", "method": {"r²SCAN+rVV10": "Plane-wave PAW in the DFT code, with a cutoff of 450 eV (the middle of a smooth one), 3 × 3 k-points centred on Γ, Gaussian smearing of 0.15 eV extrapolated to zero, and a dipole correction. Sites and saddles were run without spin, unless a test of each found a lower magnetic state. Each site and saddle is converged to 0.03 eV/Å on DFT's own forces, and each saddle's DFT curvature along its path is negative or nearly zero, unless a doubt says otherwise. Forces had an SCF tolerance of 1e-6 eV an atom, which is looser than the default. Each energy had the default, and the program's search for lower electronic states.", "PBEsol": "Converged in the same way at its own lattice constant (-0.2%), with a cutoff of 420 eV. Its points began at r²SCAN+rVV10's, and it had no search of its own for other sites or paths.", "RPBE": "Converged in the same way at its own lattice constant (+1.1%), with a cutoff of 420 eV. Its points began at r²SCAN+rVV10's, and it had no search of its own for other sites or paths.", "search": "The learned potential PET-MAD-S v1.6.0 and then PET-OMAD-S v1.0.0, corrected to this case's 18 r²SCAN+rVV10 points, proposed the structures. From 14 unlike places it found 2 sites and traced 4 paths between sites, and 5 exchanges with one surface atom, of which DFT followed the lowest if it came within about 0.6 eV of the hops. Every energy here is DFT's, but which sites a saddle joins, and the stability of each point in other directions, rest on that corrected potential. An exchange that DFT didn't follow can still end far below the adatom's lowest site.", "left_out": "The energies have no zero-point or thermal part, and no spin–orbit coupling. The cell is neutral, and the surface has no defects but those named."}, "known_errors": ["No measurement on a strained, capped, alloyed or partly covered metal was compared. Against 87 measured barriers on flat faces, mostly of metals, r²SCAN+rVV10's median error is 26% (0.08 eV), more often too high than too low, which misses our mark of 20%. Between cases that share an adatom or a substrate and differ by over 0.1 eV, it has the right order in 169 of 186 pairs, with a mean error of 47% of the mean difference. The measurements have errors too, and those of different laboratories sometimes differ severalfold. On the 67 that all three have, the median errors are 25% in r²SCAN+rVV10, 26% in PBEsol and 19% in RPBE.", "Against 26 measured adsorption energies of metal atoms, nearly all on metals, r²SCAN+rVV10's median error is 26% (0.53 eV; always guessing the measured median gives 15%), and it binds too strongly in 21. That misses our mark of 10%.", "A harder search from other starts, begun on another potential, was made for 24 random cases of this sort. It changed none of 31 barriers by over 0.03 eV, and 2 more had a value in only one of the searches. Rearranged structures are only met by chance, and it met one over 0.1 eV below the usual search's lowest in 1 of those cases. In one its lowest site was 1.6 eV (20%) higher.", "In 15 random cases on flat metals, two more layers with a finer k-mesh and more vacuum changed barriers by a mean of 0.01 eV (2% of their mean size) and at most 0.03 eV, and adsorption energies by a mean of 0.04 eV (1% or less of their mean size) and at most 0.14 eV. In 1 case the larger cell gave no barrier. In one more the two cells' lowest sites were unlike structures, 2.8 eV apart.", "In 11 random cases on flat metals, a wider cell changed barriers by a mean of 0.01 eV (3% of their mean size) and at most 0.07 eV, and adsorption energies by a mean of 0.04 eV (1% of their mean size) and at most 0.11 eV. In one more the two cells' lowest sites were unlike structures, 1.1 eV apart."], "meanings": "An adsorption energy is from the clean slab and the free atom, and is negative where the atom binds. A barrier for hopping is the highest saddle on the lowest route that was found from the adatom's lowest site to a copy of it, less that site's energy. A structure counts as rearranged, and not as a site, if an atom of the slab has left its place, or if the adatom lies over 2 Å below where it would touch the slab from above (by covalent radii).", "energies_eV": {"barrier for hopping, in the easiest direction": {"r²SCAN+rVV10": 1.126, "PBEsol": 1.118, "RPBE": 1.092}, "adsorption energy": {"r²SCAN+rVV10": -6.785, "PBEsol": -7.68, "RPBE": -6.306}}, "agreement_between_methods": ["The barrier for hopping spans 0.034 eV among these 3 methods, or 3% of their mean size.", "The adsorption energy spans 1.374 eV among these 3 methods, or 20% of their mean size.", "They agree on the sign of each energy that more than one of them gives."], "rates_per_second": {"about": "At 25, 100, 250 and 400 °C, for crossing one copy of that saddle from the site that its barrier counts from, by transition-state theory with no tunnelling or recrossing. Every method takes r²SCAN+rVV10's prefactors, which treat the adatom alone, on a held slab, as a quantum harmonic oscillator. The prefactors haven't been checked against measurements, and an error of 0.1 eV in a barrier changes a rate 49-fold at 25 °C and 5.6-fold at 400 °C.", "hopping, in the easiest direction": {"prefactor": "2.3e12, 2.3e12, 2.3e12, 2.3e12 (from vibrations of 2.1, 4.1 and 7.3 THz at the site, and 3.8 and 7.0 THz across the saddle)", "r²SCAN+rVV10": "2.2e-7, 1.4e-3, 3.3e1, 8.6e3", "PBEsol": "3.0e-7, 1.9e-3, 3.9e1, 9.9e3", "RPBE": "8.2e-7, 4.2e-3, 7.0e1, 1.5e4", "fastest_over_slowest": "3.8, 2.9, 2.1, 1.8"}}, "routes_in_r²SCAN+rVV10": {"barrier for hopping, in the easiest direction": "Routes of this height span the whole plane. On the corrected potential one of them has 2 moves, of 2.5 and 3.0 Å, and advances by (5.5, 0.0) Å."}, "sites_and_saddles_in_r²SCAN+rVV10": {"lowest site": {"place": "0.2 Å from a long bridge (the lattice's own site)", "nearest_neighbours_A": "2 W at 2.40, 1 W at 2.66", "height_over_the_clean_slab's_outermost_atom_A": 1.69, "most_displaced_atom_of_the_slab": "Ti, by 0.08 Å", "adatom's_Bader_charge_e": -0.76, "adatom's_Hirshfeld_moment_muB": 0.0, "change_in_the_work_function_eV": -0.33, "atoms_around_the_adatom_A": "Ru 0.00 0.00 0.00; W 1.13 1.15 -1.77; W -0.71 -1.45 -1.77; W -1.63 1.15 -1.75; Ti 1.99 -1.41 -1.62; W 0.22 -0.16 -3.95; Ti 0.20 3.74 -1.68; Ti -3.45 -1.44 -1.68"}, "saddle of the hop": {"energy_over_the_lowest_site_eV": 1.126, "place": "a short bridge", "nearest_neighbours_A": "1 Ti at 2.27, 1 W at 2.32", "height_over_the_clean_slab's_outermost_atom_A": 1.69, "most_displaced_atom_of_the_slab": "Ti, by 0.12 Å", "adatom's_Bader_charge_e": -0.68, "adatom's_Hirshfeld_moment_muB": 0.0, "change_in_the_work_function_eV": -0.23, "adatom's_rough_share_of_the_motion_along_the_path": 0.94, "atoms_around_the_adatom_A": "Ru 0.00 0.00 0.00; Ti 0.45 -1.36 -1.76; W -0.51 1.36 -1.80; W 2.21 1.29 -1.76; W -2.25 -1.24 -1.75; W 3.17 -1.29 -1.78; W -3.24 1.34 -1.79; W 1.33 0.04 -3.97; W -1.39 0.00 -3.95"}, "other site 1": {"energy_over_the_lowest_site_eV": 0.279, "place": "a long bridge (the lattice's own site)", "nearest_neighbours_A": "1 Ti at 2.34, 1 W at 2.39, 2 W at 2.75", "height_over_the_clean_slab's_outermost_atom_A": 1.64, "most_displaced_atom_of_the_slab": "W, by 0.10 Å", "adatom's_Bader_charge_e": -0.78, "adatom's_Hirshfeld_moment_muB": 0.0, "change_in_the_work_function_eV": -0.27, "atoms_around_the_adatom_A": "Ru 0.00 0.00 0.00; Ti -0.95 -1.34 -1.68; W 0.94 1.33 -1.75; W 1.76 -1.29 -1.68; W -1.80 1.23 -1.68; W 0.00 0.01 -3.93"}}, "clean_surface": {"work_function_eV": {"r²SCAN+rVV10": 4.87, "PBEsol": 4.78, "RPBE": 4.53}, "top_layer's_d_band_centre_from_the_Fermi_level_eV": {"r²SCAN+rVV10": {"Ti": 1.31, "W": 0.13}}}, "free_atom": {"moment_muB": {"r²SCAN+rVV10": 4.0, "PBEsol": 4.0, "RPBE": 4.0}}, "run_times": ["r²SCAN+rVV10 relaxation of a bulk metal in the DFT code (1 atoms): 9 s on 8 vCPUs (AMD EPYC).", "r²SCAN+rVV10 relaxation of a clean slab (64 atoms): 493 s on 16 vCPUs (AMD EPYC).", "search for sites and paths on the learned potential PET-MAD-S v1.6.0 (65 atoms): 338 s on 8 vCPUs (AMD EPYC).", "r²SCAN+rVV10 single points that steer the search in the DFT code, 5 runs (65 atoms): 136 to 460 s each on 16 vCPUs (AMD EPYC, AMD EPYC 9755, Intel Xeon).", "search for sites and paths on the learned potential PET-OMAD-S v1.0.0, corrected to the DFT points so far, 3 runs (65 atoms): 124 to 342 s each on 8 vCPUs (AMD EPYC).", "r²SCAN+rVV10 points that settle a minimum, and its search for lower states, in the DFT code, 2 runs (65 atoms): 560 to 800 s each on 16 vCPUs (AMD EPYC, AMD EPYC 9R45).", "r²SCAN+rVV10 points that settle a saddle, and its search for lower states, in the DFT code (65 atoms): 841 s on 16 vCPUs (AMD EPYC).", "r²SCAN+rVV10 single point of a clean slab, with the search for lower states, in the DFT code (64 atoms): 404 s on 16 vCPUs (AMD EPYC 9R45).", "r²SCAN+rVV10 states of a free atom in the DFT code (1 atoms): 40 s on 8 vCPUs (AMD EPYC).", "r²SCAN+rVV10 single points for the adatom's vibrations in the DFT code, 2 runs (65 atoms): 278 to 281 s each on 16 vCPUs (AMD EPYC).", "PBEsol relaxation of a bulk metal in the DFT code (1 atoms): 8 s on 8 vCPUs (AMD EPYC).", "PBEsol relaxation of a clean slab, 2 runs (64 atoms): 23 to 619 s each on 16 vCPUs (Intel Xeon).", "PBEsol single point of a clean slab, with the search for lower states, in the DFT code (64 atoms): 310 s on 16 vCPUs (Intel Xeon).", "PBEsol states of a free atom in the DFT code (1 atoms): 14 s on 8 vCPUs (AMD EPYC).", "PBEsol points that settle a minimum, and its search for lower states, in the DFT code, 2 runs (65 atoms): 214 to 310 s each on 16 vCPUs (AMD EPYC, Intel Xeon).", "PBEsol points that settle a saddle, and its search for lower states, in the DFT code (65 atoms): 382 s on 16 vCPUs (Intel Xeon).", "RPBE relaxation of a bulk metal in the DFT code (1 atoms): 7 s on 8 vCPUs (AMD EPYC).", "RPBE relaxation of a clean slab, 2 runs (64 atoms): 24 to 299 s each on 16 vCPUs (AMD EPYC).", "RPBE single point of a clean slab, with the search for lower states, in the DFT code (64 atoms): 273 s on 16 vCPUs (AMD EPYC).", "RPBE states of a free atom in the DFT code (1 atoms): 16 s on 8 vCPUs (AMD EPYC).", "RPBE points that settle a minimum, and its search for lower states, in the DFT code, 2 runs (65 atoms): 306 to 413 s each on 16 vCPUs (Intel Xeon).", "RPBE points that settle a saddle, and its search for lower states, in the DFT code (65 atoms): 318 s on 16 vCPUs (AMD EPYC)."]}